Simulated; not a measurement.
{"formula": "TiSiTe", "space_group": "P4/nmm", "property": "orbital make-up of the electronic states", "method": {"name": "r²SCAN+rVV10, with Löwdin's projections of the states", "program": "our DFT code", "known_error": "In our tests on 61 crystals, our DFT code and VASP agreed within 0.05 eV on a centre and 1 point on a share nine times in ten, but another choice of orbitals often changes a share by 10 to 60% of itself, and typically moves a centre by 0.1 eV, or by 0.3 for an early metal's d and 0.7 for a metal's p."}, "notes": ["Our DFT code projects the states on free atoms' orbitals, made orthogonal by Löwdin's method, and our own script averages over energy, so counts and shares are approximate.", "A shell's centre is the mean energy of the middle 80% of its filled states, over all its element's atoms, and its marks are the means around their 10% and 90% points. Its count includes its share of the bonds, so a formally empty shell has one too.", "Energies are from the Fermi level, and states are counted down to −17 eV. A shell may have gaps between its marks, so its centre is a mean and needn't be a level. Weight in a distant band can pull a mark far out, and the centre too.", "Densities of states are of both spins, and are converged to about 5%, except beside narrow peaks and in dips. Those at the Fermi level are averaged over about 0.1 eV, so beside a steep edge they take in its tail.", "The rest of the states lies in shells that aren't named, such as most elements' outer s, or in no orbital, as between the atoms. Most metals' empty p shells aren't projected on, so their neighbours' counts and shares take in part of that weight.", "These states are calculated without spin–orbit coupling, which would split Te 5p."], "values": {"filled_shells": {"Ti 3d": {"electrons_per_atom": 3.0, "centre_eV": -2.07, "lower_mark_eV": -5.8, "upper_mark_eV": -0.6}, "Si 3p": {"electrons_per_atom": 2.9, "centre_eV": null, "lower_mark_eV": null, "upper_mark_eV": -1.2}, "Te 5s": {"electrons_per_atom": 1.8, "centre_eV": -11.47, "lower_mark_eV": -12.5, "upper_mark_eV": -7.9}, "Te 5p": {"electrons_per_atom": 4.4, "centre_eV": -3.07, "lower_mark_eV": -5.2, "upper_mark_eV": -1.1}}, "states_at_the_fermi_level_per_eV_per_atom": 0.32, "mean_states_per_eV_per_atom_in_ranges_from_the_fermi_level": {"−1.5 to 0 eV": 0.59, "−0.3 to 0 eV": 0.24, "0 to 0.3 eV": 0.33, "0 to 1.5 eV": 0.52}, "shares_at_the_fermi_level_percent": {"Ti 3d": 65, "Si 3p": 14, "Te 5p": 13, "Te 5s": 1, "the rest": 7}, "states_at_the_fermi_level_per_eV_per_atom_of_its_element": {"Ti 3d": 0.62, "Si 3p": 0.13, "Te 5s": 0.008, "Te 5p": 0.13}}, "structure": {"origin_choice": 2, "cell": {"a": 3.541, "c": 9.628}, "sites": [["Ti", "2c", 0.25, 0.25, 0.2068], ["Si", "2a", 0.75, 0.25, 0], ["Te", "2c", 0.25, 0.25, 0.6593]], "relaxed_in": "r²SCAN+rVV10", "starting_structure": "a calculated one from the Alexandria database"}, "ground_state": {"method": "r²SCAN+rVV10", "program": "our DFT code", "energy_above_hull_meV_per_atom": 7, "magnetic_order": "none"}, "notes_on_the_results": {"notes": ["Part of Si 3p lies far down, among the s bands, which pull its lower mark down to −9.1 eV, and can pull its centre too, which comes out at −3.86 eV, so neither is given as a value.", "Within 1.5 eV of the Fermi level the density of states, per eV and atom and averaged over about 0.1 eV, is highest (1.10) at the lower end of that range. Within 1.5 eV of the Fermi level it is lowest (0.22) at −0.20 eV."]}, "run_times": {"this_property": ["Our DFT code, r²SCAN+rVV10 single point with density of states (6 atoms, 400 k-points, 2,527-point k-mesh for the density of states): 9 s on 16 vCPUs (AMD EPYC)."]}}